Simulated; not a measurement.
{"formula": "Zr4Pt", "space_group": "I4/mmm", "property": "electric field gradients and quadrupole couplings", "method": {"name": "r²SCAN", "program": "dft", "known_error": "These runs use's own PAW data, which differ from the ground state's."}, "notes": ["The gradients are for atoms at rest. Vzz is the tensor's principal value of largest size. A coupling is the size of eQVzz/h, for the isotope's tabulated quadrupole moment Q (Stone, IAEA, INDC(NDS)-0833, 2021). A site's number counts its element's sites in the structure's order.", "Spin–orbit coupling is left out, which can move the gradients at and beside Pt. In our tests it moved some heavy elements' by next to nothing, and Bi's in Bi₂Se₃ by over half.", "We haven't compared a gradient at Pt with measurement, so the known error doesn't cover it.", "The remaining notes are on the crystal's structure and ground state.", "Another structure of this formula, one from Alexandria in space group I4/m, lies 6 meV per atom below the crystal."], "caution": "Some of these results are doubtful; see the notes after them.", "values": {"sites": {"Zr1": {"Vzz_1e21_V_per_m2": 3.67, "asymmetry": 0.0, "isotope": "91Zr", "quadrupole_coupling_size_MHz": 15.6, "highest_NQR_line_MHz": 4.68}, "Zr2": {"Vzz_1e21_V_per_m2": 2.38, "asymmetry": 0.0, "isotope": "91Zr", "quadrupole_coupling_size_MHz": 10.1, "highest_NQR_line_MHz": 3.03}, "Pt": {"Vzz_1e21_V_per_m2": -22.7, "asymmetry": 0.0, "Vzz_axis": "along c"}}}, "structure": {"cell": {"a": 3.341, "c": 19.04}, "sites": [["Zr", "4e", 0, 0, 0.1941], ["Zr", "4e", 0, 0, 0.4136], ["Pt", "2a", 0, 0, 0]], "relaxed_in": "r²SCAN", "starting_structure": "a guess, made by putting other elements into another crystal's structure, and relaxing or resizing it with learned potentials"}, "ground_state": {"method": "r²SCAN", "program": "dft", "energy_above_hull_meV_per_atom": 71, "magnetic_order": "none"}, "notes_on_the_results": {"notes": ["By Löwdin's projections in the DFT code, Pt's d orbitals hold 8.94 electrons, and dxy + dx²−y² − (dxz + dyz)/2 − dz² is +0.04, with z along the axis of Vzz. These counts move charge from anions to cations, so they compare only between sites with like neighbours, and to about 0.03 electron. A positive imbalance makes Vzz more positive, but uneven p orbitals, which aren't counted, often outweigh it.", "The gradient at Pt is what is left of large parts that cancel.", "At Zr1 and Zr2, a coarser mesh of k-points may change the gradient by up to a quarter, or by 0.04 × 10²¹ V/m² where it is small."]}, "run_times": {"this_property": ["r²SCAN single point with electric field gradients (5 atoms, 3,456 k-points): 82 s on 4 vCPUs (Intel Xeon).", "r²SCAN single point with electric field gradients on a coarser k-mesh as a check (5 atoms, 2,048 k-points): 34 s on 4 vCPUs (Intel Xeon).", "r²SCAN single point (5 atoms, 1,125 k-points): 21 s on 4 vCPUs (Intel Xeon).", "Together these used 9.1 vCPU-minutes."]}}